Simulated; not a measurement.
{"formula": "Sr5OSe4", "space_group": "I4", "property": "lattice thermal conductivity", "of": {"temperature_K": 300}, "method": {"name": "the phonons' Boltzmann equation with three-phonon, four-phonon and isotope scattering, and wave-like tunnelling between branches, on forces from r²SCAN+rVV10", "program": "The DFT code, phono3py 4.13 and FourPhonon 1.3, with our own scripts for the force constants", "known_error": "In our tests near 300 K, some in PBEsol, crystals that were too anharmonic for this method or had imaginary modes came out at 0.3 to 4 times the measured value."}, "notes": ["The crystal is taken as perfectly ordered, and any mixing of its elements on one kind of site, as in a solid solution, would usually lower the conductivity, and greatly if their masses differ widely.", "An element's sites are numbered in the order in which the structure lists them.", "Wavevectors q are in the reciprocal axes of the conventional cell.", "The remaining notes are on the crystal's structure and ground state.", "The gap in r²SCAN+rVV10 is typically 20 to 30% too narrow, by our tests."], "caution": "Some of these results are doubtful; see the notes after them.", "values": {"conductivity_W_per_m_K": null}, "structure": {"cell": {"a": 9.5, "c": 6.189}, "sites": [["Sr", "2a", 0, 0, 0], ["Sr", "8c", 0.0897, 0.2728, 0.441], ["O", "2a", 0, 0, 0.3921], ["Se", "8c", 0.0937, 0.2998, 0.9382]], "relaxed_in": "r²SCAN+rVV10", "starting_structure": "a calculated one from the Alexandria database"}, "ground_state": {"method": "r²SCAN+rVV10", "program": "dft", "energy_above_hull_meV_per_atom": 109, "magnetic_order": "none"}, "notes_on_the_results": {"notes": ["The conductivity isn't settled, since at 300 K the calculated widths of its phonons are on average 10.5% of their frequencies, and we trust this perturbation theory only up to 8%. Without four-phonon scattering, whose calculated rates are unsure once they are so high, the mean width would be 4.5%. The fitted force constants give no imaginary phonon.", "The solution itself came to 1.03 W/(m K), as a mean over directions. That and the figures below may be far off, and count as no values. In our tests, crystals that were too anharmonic mostly came out at 0.4 to 0.9 times their measured conductivities, but CuI at 4 times. The force constants were fitted to the forces in 142 randomly displaced supercells, with Born charges found by perturbation theory with r²SCAN.", "By direction, the solution came to 0.99 W/(m K) in the plane of a and b, and 1.09 along c.", "The heat capacity is 1.43 MJ/(m³ K). In displacements as large as classical thermal motion's, the cubic forces are 17% of the harmonic ones. The strongest bonds set that figure, which says little of a loosely held atom. Over all the modes, most of which carry little heat, the phonons' widths are on average 10.5% of their frequencies, and would be 4.5% without four-phonon scattering. Four-phonon collisions make 26% of the scattering of those that carry the heat.", "Half of the heat is carried by phonons below 35 cm⁻¹, and nine tenths below 150, in a spectrum that reaches 337 and whose widest gap runs from 267 to 293. Half is carried by free paths of over 11 nm, in modes that hold 0.59% of the heat capacity. Half is carried by phonons that are faster than 2.2 km/s, and half by those that live longer than 3.7 ps. These medians follow whichever modes still carry the heat, so more scattering can raise them.", "By frequency, in steps of 25 cm⁻¹ from zero, the shares of the heat are 31, 30, 6, 8, 10, 4, 4, 1 and 0%, with 5% above 225. By branch, counted from the lowest at each wavevector, the first 6 carry 35, 17, 14, 2, 1 and 1%, and the other 24 together 32%.", "These are the 8 modes with the largest shares of the heat on this mesh of 882 wavevectors, each with its number of equivalent wavevectors, its frequency, speed and lifetime, and their joint share: branch 1 at q = (1/7, 0, 0), ×4, 11 cm⁻¹, 2.2 km/s, 130 ps, 10.6%; branch 1 at q = (1/7, 1/7, 0), ×4, 16 cm⁻¹, 2.2 km/s, 71 ps, 5.0%; branch 3 at q = (1/7, 0, 1/9), ×8, 33 cm⁻¹, 4.1 km/s, 8.3 ps, 4.3%; branch 2 at q = (0, 0, 1/9), ×2, 14 cm⁻¹, 2.2 km/s, 72 ps, 3.4%; branch 3 at q = (0, 0, 1/9), ×2, 28 cm⁻¹, 4.5 km/s, 12 ps, 2.5%; branch 3 at q = (1/7, 1/7, 1/9), ×8, 39 cm⁻¹, 4.0 km/s, 5.0 ps, 2.2%; branch 1 at q = (1/7, 0, 1/9), ×8, 19 cm⁻¹, 2.5 km/s, 10 ps, 2.0%; branch 1 at q = (0, 0, 1/9), ×2, 13 cm⁻¹, 2.2 km/s, 39 ps, 2.0%. The modes nearest Γ also stand for the longer waves that the mesh misses, so their shares, and those of the lowest frequencies, depend on the mesh. The four-phonon rates are sampled at random, so the lifetime and share of a mode that is scattered mostly that way can be far off.", "It would be 40% higher without four-phonon scattering, the same with one isotope of each element, and the same by relaxation times. Tunnelling between modes gives 32% of it, or 0.32 W/(m K), which is left out of the shares of the heat above. Our own correction for the longest sound waves, which phono3py's mesh samples poorly, gives 10% of the conductivity. In grains of 100 nm, whose walls scatter every phonon, it is 0.85 W/(m K), or 83% as much. That includes 0.32 W/(m K) of tunnelling, which was calculated again with the walls' scattering added to the modes' widths. Of the heat in those grains, tunnelling aside, half is carried below 51 cm⁻¹ and nine tenths below 165, and the lowest three branches carry 54%. With tunnelling, the conductivity within such a grain is 0.81 W/(m K) along a, 0.81 along b and 0.95 along c. Tunnelling isn't calculated again for the mean values without four-phonon scattering and with one isotope of each element, but is held at 0.32 W/(m K).", "By the fitted force constants, the lowest optical mode at Γ is 54 cm⁻¹, moving the atoms mostly perpendicular to c, with 97% of its kinetic energy on Sr (97% on Sr2); and the lowest mode of the waves that double the cell, at q = (1/2, 1/2, 0), is 47 cm⁻¹, with 81% of its kinetic energy on Sr (79% on Sr2) and 19% on Se. A mode can be low because its atoms are heavy, so these shares needn't show which atom is held most loosely.", "At 300 K its phonons are strongly damped. Heat then also shifts their frequencies, which is left out, and can change the value by a third or more.", "A separate calculation of its harmonic spectrum, by frozen waves, found no imaginary mode at its own wavevectors."]}, "run_times": {"this_property": ["Drawing of randomly displaced supercells: 1 s on 4 vCPUs (Intel Xeon).", "r²SCAN+rVV10 single point, 132 runs: from 4 s (40 atoms, 4 k-points) to 38 s (40 atoms, 2×2×2 k-mesh) on 16 vCPUs, summing to 24 min.", "r²SCAN+rVV10 single point, 14 runs: from 18 s to 22 s (both of those: 30 atoms, 4 k-points) on 4 vCPUs (Intel Xeon), summing to 4.8 min.", "r²SCAN DFPT permittivity and Born charges with their ground state (10 atoms, 32 k-points, further k-points of its own for the field's response): 9 s on 16 vCPUs (AMD EPYC).", "phono3py and FourPhonon, phonon Boltzmann transport with three-phonon scattering and randomly sampled four-phonon processes, after a fit of force constants to given forces (10 atoms, 882 three-phonon q-points): 3.0 min on 16 vCPUs (AMD EPYC).", "Together these used 7.6 vCPU-hours."]}}